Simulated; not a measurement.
{"formula": "MgPuN2", "space_group": "C2/m", "property": "band gap", "method": {"name": "HSE06, without phonons or spin–orbit coupling", "program": "dft", "known_error": "We have no test on such magnets, and in our tests on four magnetic dioxides of actinides HSE06 missed the measured gap by 0.3 eV on average."}, "notes": ["Whether the gap is direct is judged in the zone of the magnetic cell, which is twice as large as the crystal's primitive cell and folds its bands.", "Spin–orbit coupling, which is left out, splits a partly filled f shell, and may change this gap markedly.", "The remaining notes are on the crystal's structure and ground state.", "A partly filled 5f shell has several states in r²SCAN, and a calculation can end in one that is up to 0.1 eV per atom above the lowest, with another gap and another ranking of the magnetic orders. An order of the 5f electrons can distort a crystal far more here than it really does: in our tests it strained a cubic one by 3.5%.", "r²SCAN puts the filled 5f levels of plutonium too high and the empty ones too low, so the real gap may be much wider than r²SCAN's.", "r²SCAN can choose the wrong magnetic order, or give one to a crystal that really has none."], "caution": "The crystal's structure or ground state is in some doubt; see the notes after the results.", "structure": {"cell": {"a": 11.429, "b": 4.422, "c": 4.694, "beta": 113.75}, "sites": [["Mg", "4i", 0.1577, 0, 0.4088], ["Pu", "4i", 0.3804, 0, 0.129], ["N", "4i", 0.1575, 0, 0.9115], ["N", "4i", 0.375, 0, 0.6258]], "relaxed_in": "r²SCAN", "starting_structure": "a calculated one from the Alexandria database"}, "values": {"band_gap_eV": 1.9, "gap_type": "indirect", "least_direct_gap_eV": 1.96, "band_gap_with_spin_orbit_eV": null}, "ground_state": {"method": "r²SCAN", "program": "dft", "energy_above_hull_meV_per_atom": 0, "band_gap_eV": 0.54, "band_gap_with_spin_orbit_eV": 0.45, "magnetic_order": "antiferromagnetic"}, "notes_on_the_results": {"notes": ["HSE06 with spin–orbit coupling isn't set up here for magnets. The change that the coupling makes in r²SCAN would leave a gap of 1.82 eV, but what it does to this partly filled shell there needn't hold in HSE06.", "The remaining notes are on the crystal's structure and ground state.", "The crystal's structure is within 0.1 Å of space group Imma.", "The crystal's relaxation began in space group I4_1/amd with 8 atoms in the primitive cell, and didn't keep that symmetry.", "The ground state's moments on plutonium are the spins alone, without the orbital moments that spin–orbit coupling brings. The real moments on plutonium, and their order, may be quite different, or they may vanish.", "The pattern of the opposed spins is in doubt, since the order that was lowest in rougher runs seems to lack a change of structure by which the ground state gained.", "Against the structure on which the magnetic orders were first compared, the lowest one's relaxation strains the crystal by up to 3.1% and shifts atoms by up to 0.34 Å."]}, "run_times": {"this_property": ["HSE06 single point with band energies, 2 runs (16 atoms, 30 k-points, bands at 5 k-points, spin-polarised): 8.7 to 14 min each on 16 vCPUs (Intel Xeon).", "PBEsol+U single point, 2 runs (16 atoms, 15 k-points, spin-polarised): 30 to 32 s each on 4 vCPUs (Intel Xeon).", "PBEsol+U search for the lowest filling of the orbitals (16 atoms, 15 k-points, spin-polarised, light settings): 4.1 min on 4 vCPUs (Intel Xeon).", "Together these used 6.4 vCPU-hours."]}}